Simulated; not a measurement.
{"material": "amorphous ZnZrO₃ on 4H-SiC", "family": "amorphous insulators on GaN and silicon carbide", "design": {"channel": "4H-SiC", "host": "Zr", "guest": "Zn", "share": 0.5, "nitrogen": 0}, "what": "one cell of amorphous ZnZrO₃", "formula": "Zn23Zr23O69", "method": "Quenched from the melt with the learned potential PET-MAD, which also gave the vibrations, and relaxed with its cell in r²SCAN (our DFT code). The gap with vibrations is from one snapshot, so its difference from the gap at rest is noisy. A gap is at Γ. It passes over one filled level for every 20 anions, and up to as many empty ones that are spread over fewer than ten atoms. The optical permittivity is from r²SCAN in VASP.", "check_against_measurements": {"summary": "Barriers for holes were compared with 18 photoemission values from three groups, mostly of simple oxides on GaN. A change of insulator within one group's values was 0.63 eV off, against 1.03 eV for predicting no change, but among the metal oxides alone it was hardly better than predicting no change. Barriers for electrons failed the same check (1.6 eV off, no better than no change), and oxynitrides, the interface's own dipole and the other properties are unchecked.", "properties": {"barrier for holes": {"bar": "missed, with an error in a change of 0.63 eV, where 0.5 was allowed and predicting no change gives 1.03", "least_change_taken_as_resolved": "0.65 eV"}}, "failed": {"barrier for electrons": "an error in a change of 1.63 eV, against a bar of 0.50 and 1.60 for predicting no change"}}, "known_limit": "Against 12 measured cases on GaN and SiC, ten of this method's conduction edges were within about 0.8 eV, as often high as low. MgO's was about 3 eV too low, and that of an oxide of Al and Ti 1.5 eV too high. So a change in the barrier for electrons between insulators was no better than predicting none.", "caveats": ["By our own rule, a cell is partly crystallised if its cations' strongest Bragg peak is over half a perfect crystal's. Glassy ones have 0.15 to 0.4 of it, and some lie between.", "The hybrid's gaps of these glasses can miss those of real films by about 2 eV either way. Silica's is 9.9 eV against a measured 8.9 (Afanas'ev and Stesmans, 2000), and MgO's barriers on GaN are 2.3 eV for holes and 0.1 for electrons, against a measured 1.2 and 2.8 (Supardan and colleagues, 2019)."], "quench_ps": 15.0, "partly_crystallised": false, "density_g_cm3": 5.504, "optical_permittivity_zz": 4.372, "gap_ev": {"r2scan": 3.515, "hse06": 4.691, "dielectric_dependent_pbe0": 5.222, "dielectric_dependent_pbe0_with_vibrations": 4.934}, "cations": {"Zn": {"anions_around": 4.261, "median_bond_angstrom": 1.994}, "Zr": {"anions_around": 6.348, "median_bond_angstrom": 2.119}}, "largest_force_left_ev_angstrom": 0.046, "structure_from_learned_potential": {"lattice_angstrom": [[11.255, 0.0, 0.0], [0.0, 11.255, 0.0], [0.0, 0.0, 11.255]], "sites_fractional": [["O", 0.365, 0.3154, 0.3722], ["O", 0.5919, 0.3738, 0.5024], ["O", 0.6067, 0.4778, 0.7792], ["O", 0.858, 0.3513, 0.9858], ["Zn", 0.965, 0.3468, 0.3663], ["O", 0.7624, 0.2495, 0.7277], ["O", 0.8626, 0.2322, 0.4957], ["Zn", 0.9196, 0.5171, 0.0163], ["Zr", 0.6375, 0.6565, 0.0513], ["Zn", 0.1618, 0.1213, 0.2098], ["O", 0.6138, 0.7203, 0.869], ["Zn", 0.159, 0.5674, 0.9374], ["Zr", 0.6095, 0.9933, 0.5381], ["O", 0.7678, 0.764, 0.6732], ["Zn", 0.1072, 0.0715, 0.4536], ["O", 0.8626, 0.7737, 0.3497], ["Zn", 0.4016, 0.6119, 0.4524], ["Zr", 0.5044, 0.8528, 0.8476], ["Zn", 0.8287, 0.5255, 0.5403], ["Zn", 0.1316, 0.5517, 0.208], ["O", 0.8837, 0.0874, 0.9234], ["O", 0.4648, 0.6244, 0.6213], ["O", 0.1025, 0.4733, 0.367], ["O", 0.778, 0.9605, 0.4701], ["Zr", 0.0031, 0.7746, 0.9958], ["Zr", 0.4739, 0.428, 0.9011], ["O", 0.476, 0.531, 0.3286], ["O", 0.1184, 0.6995, 0.2968], ["O", 0.6417, 0.9868, 0.8994], ["O", 0.6229, 0.284, 0.9062], ["O", 0.1858, 0.97, 0.298], ["Zn", 0.3481, 0.6484, 0.0604], ["O", 0.2606, 0.525, 0.5374], ["Zr", 0.3068, 0.6134, 0.724], ["Zr", 0.208, 0.3525, 0.4592], ["O", 0.1629, 0.711, 0.6635], ["Zr", 0.36, 0.1422, 0.0015], ["Zr", 0.5094, 0.9194, 0.1269], ["O", 0.6356, 0.1318, 0.3975], ["O", 0.4294, 0.1463, 0.8266], ["O", 0.0568, 0.8281, 0.4754], ["O", 0.8247, 0.8243, 0.9393], ["O", 0.9644, 0.9013, 0.1289], ["O", 0.8801, 0.2508, 0.249], ["Zn", 0.159, 0.3216, 0.0569], ["Zr", 0.6135, 0.1377, 0.7975], ["O", 0.0476, 0.2065, 0.7674], ["O", 0.3482, 0.7733, 0.8052], ["O", 0.754, 0.0816, 0.1703], ["O", 0.2977, 0.7478, 0.4581], ["Zr", 0.0274, 0.855, 0.2904], ["Zr", 0.8226, 0.1126, 0.3641], ["Zr", 0.3541, 0.0719, 0.662], ["Zr", 0.8384, 0.9524, 0.8097], ["O", 0.0852, 0.3559, 0.5938], ["Zr", 0.8836, 0.8205, 0.5376], ["O", 0.8423, 0.471, 0.3701], ["O", 0.8657, 0.4581, 0.6977], ["O", 0.6683, 0.8345, 0.1578], ["O", 0.5796, 0.829, 0.4639], ["Zn", 0.1308, 0.8863, 0.6752], ["Zn", 0.6129, 0.7116, 0.5945], ["O", 0.0432, 0.181, 0.074], ["Zn", 0.608, 0.176, 0.2197], ["O", 0.113, 0.2227, 0.3728], ["O", 0.5876, 0.3416, 0.2394], ["O", 0.9704, 0.0194, 0.3582], ["O", 0.6856, 0.6037, 0.4822], ["O", 0.1842, 0.7368, 0.0088], ["O", 0.4781, 0.7557, 0.0461], ["O", 0.4939, 0.9424, 0.6877], ["O", 0.4272, 0.0397, 0.4798], ["O", 0.9617, 0.6373, 0.5553], ["Zn", 0.6804, 0.7704, 0.333], ["Zn", 0.0079, 0.574, 0.7155], ["Zn", 0.2507, 0.8806, 0.922], ["Zr", 0.3218, 0.9116, 0.4034], ["O", 0.4225, 0.8756, 0.264], ["O", 0.4117, 0.9547, 0.9719], ["Zn", 0.8705, 0.6127, 0.2731], ["Zr", 0.7544, 0.3964, 0.8376], ["O", 0.954, 0.9242, 0.6682], ["Zn", 0.7963, 0.9272, 0.0907], ["O", 0.2258, 0.0073, 0.7837], ["Zn", 0.7816, 0.6824, 0.8244], ["O", 0.422, 0.3179, 0.0276], ["O", 0.6936, 0.6138, 0.226], ["O", 0.2172, 0.9898, 0.5535], ["Zn", 0.5151, 0.4531, 0.6328], ["Zr", 0.1329, 0.6518, 0.4775], ["O", 0.3746, 0.4147, 0.7398], ["Zn", 0.7034, 0.2611, 0.5655], ["O", 0.9778, 0.6387, 0.8745], ["O", 0.1532, 0.4965, 0.7768], ["Zr", 0.8693, 0.2023, 0.0772], ["O", 0.5458, 0.1647, 0.6236], ["O", 0.7612, 0.56, 0.9486], ["O", 0.2856, 0.2332, 0.605], ["O", 0.2722, 0.2446, 0.1604], ["Zr", 0.0847, 0.0918, 0.904], ["O", 0.0845, 0.4697, 0.0587], ["O", 0.2197, 0.2449, 0.9075], ["O", 0.7221, 0.022, 0.6883], ["Zn", 0.9354, 0.2791, 0.6552], ["Zr", 0.6439, 0.4801, 0.3489], ["Zn", 0.483, 0.2258, 0.4579], ["O", 0.5297, 0.5202, 0.0508], ["O", 0.4852, 0.0998, 0.1339], ["O", 0.3393, 0.56, 0.9065], ["Zr", 0.1963, 0.3228, 0.7396], ["O", 0.2119, 0.0379, 0.0298], ["O", 0.9435, 0.6528, 0.1254], ["O", 0.0363, 0.9151, 0.8821], ["O", 0.298, 0.5226, 0.1659], ["Zr", 0.4064, 0.3866, 0.2031]]}, "structure_after_r2scan": {"lattice_angstrom": [[11.58, -0.042, 0.023], [-0.042, 11.152, -0.019], [0.023, -0.019, 10.994]], "sites_fractional": [["O", 0.3639, 0.312, 0.3805], ["O", 0.5879, 0.366, 0.5036], ["O", 0.5995, 0.4634, 0.7699], ["O", 0.8534, 0.3601, 0.9863], ["Zn", 0.9564, 0.3552, 0.3697], ["O", 0.7609, 0.2399, 0.7345], ["O", 0.8599, 0.2352, 0.4977], ["Zn", 0.9261, 0.5164, 0.0031], ["Zr", 0.6763, 0.659, 0.0682], ["Zn", 0.158, 0.1265, 0.2272], ["O", 0.6129, 0.7375, 0.7687], ["Zn", 0.1836, 0.5772, 0.9589], ["Zr", 0.6062, 0.9927, 0.5409], ["O", 0.8395, 0.7953, 0.6857], ["Zn", 0.0824, 0.0544, 0.4977], ["O", 0.8616, 0.7767, 0.3505], ["Zn", 0.3866, 0.6061, 0.4422], ["Zr", 0.5013, 0.8475, 0.8417], ["Zn", 0.8305, 0.5314, 0.5437], ["Zn", 0.1489, 0.5408, 0.2133], ["O", 0.8843, 0.0801, 0.9311], ["O", 0.4452, 0.6139, 0.6115], ["O", 0.1007, 0.4516, 0.3623], ["O", 0.7724, 0.9625, 0.4752], ["Zr", 0.985, 0.7737, 0.9802], ["Zr", 0.478, 0.4272, 0.9047], ["O", 0.4796, 0.5272, 0.3304], ["O", 0.0726, 0.6766, 0.2859], ["O", 0.6087, 0.989, 0.9288], ["O", 0.6231, 0.2837, 0.9167], ["O", 0.1901, 0.9596, 0.283], ["Zn", 0.4084, 0.634, 0.0719], ["O", 0.2504, 0.5201, 0.533], ["Zr", 0.3034, 0.6126, 0.7252], ["Zr", 0.2038, 0.3362, 0.4632], ["O", 0.1669, 0.7116, 0.6566], ["Zr", 0.3533, 0.1385, 0.0092], ["Zr", 0.5241, 0.9278, 0.1152], ["O", 0.642, 0.132, 0.4009], ["O", 0.4272, 0.1467, 0.8355], ["O", 0.0689, 0.8262, 0.4652], ["O", 0.8148, 0.8364, 0.9243], ["O", 0.9608, 0.8995, 0.1219], ["O", 0.89, 0.2474, 0.253], ["Zn", 0.1555, 0.3228, 0.0617], ["Zr", 0.6067, 0.1334, 0.8116], ["O", 0.0429, 0.215, 0.7817], ["O", 0.3433, 0.7748, 0.8073], ["O", 0.7554, 0.0893, 0.1702], ["O", 0.286, 0.7407, 0.4227], ["Zr", 0.0397, 0.8599, 0.2772], ["Zr", 0.8231, 0.1103, 0.3656], ["Zr", 0.3532, 0.0731, 0.6637], ["Zr", 0.8576, 0.958, 0.7817], ["O", 0.0851, 0.3554, 0.6015], ["Zr", 0.9027, 0.8383, 0.522], ["O", 0.8365, 0.4768, 0.3664], ["O", 0.8668, 0.4506, 0.6978], ["O", 0.6801, 0.8432, 0.1606], ["O", 0.5797, 0.8265, 0.4694], ["Zn", 0.1435, 0.8841, 0.6857], ["Zn", 0.5914, 0.7043, 0.5984], ["O", 0.0418, 0.1856, 0.076], ["Zn", 0.6117, 0.177, 0.2182], ["O", 0.1188, 0.1928, 0.3942], ["O", 0.5859, 0.342, 0.2426], ["O", 0.9643, 0.0043, 0.3648], ["O", 0.6824, 0.5953, 0.5048], ["O", 0.1568, 0.7444, 0.0089], ["O", 0.5239, 0.7558, 0.0193], ["O", 0.4849, 0.9481, 0.6889], ["O", 0.4304, 0.0427, 0.4742], ["O", 0.968, 0.6326, 0.5513], ["Zn", 0.6872, 0.7846, 0.3365], ["Zn", 0.0106, 0.5649, 0.7152], ["Zn", 0.2495, 0.8752, 0.9396], ["Zr", 0.3243, 0.9118, 0.3906], ["O", 0.4343, 0.8752, 0.2557], ["O", 0.3982, 0.9444, 0.9856], ["Zn", 0.8849, 0.6193, 0.2748], ["Zr", 0.7477, 0.397, 0.8347], ["O", 0.9752, 0.9808, 0.6312], ["Zn", 0.7974, 0.9397, 0.0748], ["O", 0.2246, 0.0133, 0.7884], ["Zn", 0.7728, 0.6938, 0.8074], ["O", 0.4194, 0.3188, 0.0329], ["O", 0.6858, 0.6207, 0.2434], ["O", 0.23, 0.9799, 0.5527], ["Zn", 0.4997, 0.4441, 0.6286], ["Zr", 0.1289, 0.6457, 0.4734], ["O", 0.3676, 0.4158, 0.7472], ["Zn", 0.7008, 0.2595, 0.5714], ["O", 0.9667, 0.6332, 0.8683], ["O", 0.1566, 0.5035, 0.791], ["Zr", 0.8728, 0.2068, 0.075], ["O", 0.5467, 0.1644, 0.6312], ["O", 0.7482, 0.569, 0.924], ["O", 0.2813, 0.234, 0.6138], ["O", 0.2671, 0.2468, 0.1675], ["Zr", 0.0851, 0.0893, 0.9069], ["O", 0.0857, 0.4757, 0.0614], ["O", 0.2188, 0.2428, 0.9136], ["O", 0.7099, 0.011, 0.703], ["Zn", 0.9343, 0.2776, 0.6599], ["Zr", 0.644, 0.4804, 0.3596], ["Zn", 0.4852, 0.2203, 0.4573], ["O", 0.5485, 0.5258, 0.0487], ["O", 0.4824, 0.1047, 0.1399], ["O", 0.3505, 0.5672, 0.9158], ["Zr", 0.1938, 0.3273, 0.7495], ["O", 0.2038, 0.0364, 0.0344], ["O", 0.8795, 0.6562, 0.1013], ["O", 0.0306, 0.91, 0.8576], ["O", 0.31, 0.5285, 0.1693], ["Zr", 0.4102, 0.3823, 0.2129]]}, "run_times": ["r²SCAN and HSE06 on the channel's crystal in our DFT code (8 atoms): 8 s on 16 vCPUs (Intel Xeon).", "melt, quench and vibrations of the glass with PET-MAD, 6 runs (115 atoms): 921 to 3,405 s each on 4 vCPUs (AMD EPYC, Intel Xeon).", "r²SCAN relaxation of the glass in our DFT code, 6 runs (115 atoms): 281 to 724 s each on 16 vCPUs (Intel Xeon).", "levels of the glass in our DFT code, once with HSE06 and twice with dielectric-dependent PBE0, 6 runs (115 atoms): 456 to 703 s each on 16 vCPUs (Intel Xeon).", "melt and quench of the insulator on the channel with PET-MAD, 10 runs (285 atoms): 1,230 to 1,763 s each on 16 vCPUs (AMD EPYC).", "r²SCAN relaxation of the stack in our DFT code, 10 runs (381 atoms): 148 to 641 s each on 16 vCPUs (AMD EPYC, Intel Xeon)."]}